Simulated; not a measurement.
{"formula": "CaPtSi", "space_group": "P2_13", "property": "surface energy and work function", "of": {"face": "(1 0 0)", "termination": "Si, with Ca at 0.26 Å beneath it as cut"}, "method": {"name": "r²SCAN on a slab", "program": "dft", "known_error": "In our r²SCAN tests, work functions were 0.2 eV too low on average and up to 0.7 (37 faces of 16 crystals), and five elements' mean surface energies within 21% of measurement; compounds' are untested."}, "notes": ["The surface stress is rough: in our test on one face of a metal, it went from 0.8 to 1.9 N/m with the mesh and the thickness.", "The slab is bare and stoichiometric. A learned potential (PET-OMat) chose its cut and starting positions, from which r²SCAN relaxed it. A reconstruction may have been missed, and no other thickness was tried.", "The values leave out spin–orbit coupling."], "caution": "The crystal's structure or ground state is in some doubt; see the notes after the results.", "values": {"surface_energy_J_per_m2": 1.37, "work_function_eV": 3.82, "tensile_surface_stress_averaged_over_directions_N_per_m": 0.7, "outer_atoms_move_out_from_slab_middle_A": {"Si": -0.01}}, "structure": {"cell": {"a": 6.345}, "sites": [["Ca", "4a", 0.124, 0.124, 0.124], ["Pt", "4a", 0.8295, 0.8295, 0.8295], ["Si", "4a", 0.4172, 0.4172, 0.4172]], "relaxed_in": "r²SCAN", "starting_structure": "a calculated one from the Materials Project", "slab": {"atoms": 24, "thickness_A": 12.7, "surface_cell": {"a": 6.34, "b": 6.34, "gamma": 90.0}}}, "ground_state": {"method": "r²SCAN", "program": "dft", "energy_above_hull_meV_per_atom": 0, "magnetic_order": "none"}, "notes_on_the_results": {"notes": ["The cut breaks 9.9 Ca–Ca (3.89 Å), 9.9 Ca–Pt (3.17 to 3.24 Å), 9.9 Ca–Si (3.20 Å) and 5.0 Pt–Si (2.31 Å) bonds per nm², for the two new faces together.", "Another cut of this face gives 1.35 J/m².", "The remaining notes are on the crystal's structure and ground state.", "Only estimates put some other structures of this formula higher, so one may still be lower. They rest partly on a stored DFT result in the DFT code's r²SCAN+rVV10, shifted by a fit to the scale of the DFT code's r²SCAN, and partly on a structure that a learned potential relaxed, and DFT didn't."]}, "run_times": {"this_property": ["The learned potential PET-OMat, first guess at the structure, which DFT may not use (12 atoms): 10 s on 4 vCPUs (Intel Xeon).", "The learned potential PET-OMat, screening and relaxations of candidate slabs, 3 runs (at most 112 atoms): from 46 s (1 face) to 4.2 min (9 faces) on 16 vCPUs (Intel Xeon), summing to 6.3 min.", "r²SCAN relaxation in a fixed cell, 5 runs (cell with vacuum): from 47 s (24 atoms, 36 k-points, 5 steps) to 2.6 min (36 atoms, 30 k-points, 6 steps) on 16 vCPUs (AMD EPYC), summing to 8.5 min.", "r²SCAN single point, 8 runs: from 25 s (12 atoms, 891 k-points) to 2.4 min (36 atoms, 63 k-points, cell with vacuum) on 16 vCPUs (AMD EPYC), summing to 9.2 min.", "Together these used 6.4 vCPU-hours.", "These runs were for 5 cuts of its faces together."]}}